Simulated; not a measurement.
{"formula": "Na3NpF7", "space_group": "Cm", "property": "refractive index and optical absorption", "method": {"name": "r²SCAN by independent particles, moved to HSE06's gap, without excitons, local fields, phonons or spin–orbit coupling", "program": "dft", "known_error": "We have no test on magnets, and in our tests on 54 other crystals with direct gaps over 1.2 eV, it missed the refractive index measured below the gap by 3% on average."}, "notes": ["Spin–orbit coupling, which is left out, splits a partly filled f shell, and may change the gap and this spectrum markedly.", "The onsets share the error of HSE06's gap. We have no test on such magnets, and in our tests on four magnetic dioxides of actinides HSE06 missed the measured gap by 0.3 eV on average.", "Coordinates of k are in the reciprocal axes of the conventional cell.", "The remaining notes are on the crystal's structure and ground state.", "A partly filled 5f shell has several states in r²SCAN, and a calculation can end in one that is up to 0.1 eV per atom above the lowest, with another gap and another ranking of the magnetic orders.", "The ground state's moments on neptunium are the spins alone, without the orbital moments that spin–orbit coupling brings. The real moments on neptunium, and their order, may be quite different, or they may vanish.", "r²SCAN puts the filled 5f levels of neptunium too high and the empty ones too low, so the real gap may be much wider than r²SCAN's, as it was by 1.5 to 2 eV in our tests of three dioxides.", "With spin–orbit coupling a gap in r²SCAN is usually too narrow, so it needn't be nearer the real one than the gap without.", "r²SCAN can choose the wrong magnetic order, or give one to a crystal that really has none."], "caution": "Some of these results are doubtful; see the notes after them.", "values": {"refractive_index_at_long_wavelengths": 1.42, "electronic_permittivity": 2.03, "refractive_index_at_589_nm": 1.43, "refractive_index_at_589_nm_by_polarisation": {"at 20° from a": 1.42, "at 56° from c": 1.43, "along b": 1.44}, "birefringence_at_long_wavelengths": 0.019, "birefringence_at_589_nm": 0.021, "abbe_number": 74, "onset_of_direct_absorption_at_1_per_μm_eV": 4.28, "onset_above_band_gap_eV": 0.08, "onset_of_direct_absorption_at_10_per_μm_eV": 7.46, "direct_absorption_at_589_nm_per_μm": 0, "efficiency_of_an_ideal_solar_cell_0.5_μm_thick_by_direct_absorption_percent": 0.0}, "structure": {"cell": {"a": 8.148, "b": 7.51, "c": 6.657, "beta": 125.99}, "sites": [["Na", "2a", 0, 0, 0], ["Na", "4b", 0.0677, 0.2275, 0.56], ["Np", "2a", 0.5509, 0, 0.0088], ["F", "2a", 0.2293, 0, 0.8828], ["F", "2a", 0.6565, 0, 0.7569], ["F", "2a", 0.8917, 0, 0.2703], ["F", "4b", 0.1079, 0.2807, 0.2564], ["F", "4b", 0.4202, 0.2364, 0.7609]], "relaxed_in": "r²SCAN", "starting_structure": "a calculated one from the Alexandria database"}, "ground_state": {"method": "r²SCAN", "program": "dft", "energy_above_hull_meV_per_atom": 33, "magnetic_order": "ferromagnetic", "kind_of_order_is_decided_in_this_method": false}, "notes_on_the_results": {"notes": ["Every transition is moved up by 2.34 eV, which makes the least direct gap 4.22 eV, as in HSE06. The band gap in HSE06 is 4.20 eV, and without phonons nothing is absorbed between the two.", "The transition across r²SCAN's least direct gap, at the zone-boundary point k = (1, 0, −0.5), is forbidden or nearly so: its Kane energy 2|p|²/m is under 0.01 eV. No transition at that point up to 3.0 eV higher has a mean Kane energy of 1 eV.", "The polarisations' onsets lie close together: their spread, from where one reaches 1 per μm to where all do, is 0.02 eV.", "Up to 11 eV, the mean ε₂, smoothed by 0.1 eV, has peaks of 1.5 at 8.6 eV and 1.2 at 9.4 eV.", "The shift exceeds the gap that it corrects, so the strength of the absorption near the edge is uncertain. Where that absorption is strong, the index is uncertain too, even at long wavelengths. In a magnet one shift for all transitions is crude, and those within an ion's own shell, which colour many such crystals, are missing. With Np, spin–orbit coupling could lower the edge by anything from almost nothing to about 1.2 eV, and no value from this spectrum is corrected for that. If p, d or f levels of Np form a band edge, spin–orbit coupling mixes them, which can brighten a weak or forbidden transition, though not one that parity forbids. r²SCAN misplaces the f levels of Np, so the transitions from or to them are unreliable.", "The remaining notes are on the crystal's structure and ground state.", "The magnetic order is undecided, since the lowest states are too close to rank with confidence."]}, "run_times": {"this_property": ["HSE06 single point with band energies, 2 runs (11 atoms, 45 k-points, bands at 7 k-points, spin-polarised): 3.5 to 4.7 min each on 16 vCPUs (Intel Xeon).", "PBEsol+U single point, 2 runs (11 atoms, 16 k-points, spin-polarised): 5 to 44 s each on 4 vCPUs (Intel Xeon).", "PBEsol+U search for the lowest filling of the orbitals (11 atoms, 16 k-points, spin-polarised, light settings): 64 s on 4 vCPUs (Intel Xeon).", "r²SCAN single point with independent-particle optics, 2 runs (11 atoms, 245 k-points, spin-polarised): 44 s (1 k-point for the optics, 29 empty bands) and 6.4 min (48 empty bands, k·p interpolation between the k-points) on 16 vCPUs (Intel Xeon).", "Together these used 4.2 vCPU-hours."]}}